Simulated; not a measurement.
{"formula": "Y4Al4O11", "space_group": "Pm", "property": "infrared spectrum", "method": {"name": "r²SCAN, from the harmonic vibrations at Γ and the Born charges", "program": "dft", "known_error": "In our tests of r²SCAN on 200 measured infrared and Raman lines of 41 crystals, half of the frequencies were within 1.6% and nine in ten within 7%, soft ones worst, but no intensity was compared with a measurement."}, "notes": ["By symmetry, the optical modes are 30A′ + 24A″, seen in both Raman and infrared spectra.", "Only a few kinds of bond are examined in naming a mode's motion, so it may also stretch others.", "The lines are at their harmonic, transverse frequencies. Stability away from Γ wasn't calculated. Intensities are areas, averaged over directions and for a mole of the formula as it's written. A relative one has the largest as 100. Brackets give the direction of the field that is absorbed. Only the main shares of the kinetic energy are given.", "The remaining notes are on the crystal's structure and ground state.", "The gap in r²SCAN is typically 20 to 30% too narrow, by our tests."], "caution": "Some of these results are doubtful; see the notes after them.", "structure": {"cell": {"a": 5.176, "b": 7.346, "c": 5.321, "beta": 90.16}, "sites": [["Y", "1a", 0, 0, 0], ["Y", "1a", 0.4789, 0, 0.5011], ["Y", "1b", 0.4996, 0.5, 0.6038], ["Y", "1b", 0.9801, 0.5, 0.1088], ["Al", "2c", 0.4905, 0.2509, 0.0527], ["Al", "2c", 0.9896, 0.2525, 0.554], ["O", "1a", 0.571, 0, 0.075], ["O", "1a", 0.9085, 0, 0.5735], ["O", "1b", 0.4084, 0.5, 0.0314], ["O", "2c", 0.1967, 0.2087, 0.2599], ["O", "2c", 0.2845, 0.208, 0.7585], ["O", "2c", 0.6969, 0.2939, 0.3463], ["O", "2c", 0.7841, 0.2918, 0.8473]], "relaxed_in": "r²SCAN", "starting_structure": "a calculated one from the Open Quantum Materials Database"}, "values": {"infrared_active_lines": 54, "strongest_line_cm-1": 431, "its_intensity_km_per_mol": 2065, "total_intensity_km_per_mol": 17889, "highest_polar_longitudinal_frequency_cm-1": 750, "lines": [{"frequency_cm-1": 128, "symmetry": "A′ (⊥ b)", "relative_intensity": 7, "raman_active": true, "kinetic_energy": "Y 93%"}, {"frequency_cm-1": 132, "symmetry": "A″ (∥ b)", "relative_intensity": 0, "raman_active": true, "kinetic_energy": "Y 90%"}, {"frequency_cm-1": 142, "symmetry": "A′ (⊥ b)", "relative_intensity": 0, "raman_active": true, "kinetic_energy": "Y 92%"}, {"frequency_cm-1": 159, "symmetry": "A′ (⊥ b)", "relative_intensity": 4, "raman_active": true, "kinetic_energy": "Y 89%"}, {"frequency_cm-1": 164, "symmetry": "A′ (⊥ b)", "relative_intensity": 4, "raman_active": true, "kinetic_energy": "Y 85%"}, {"frequency_cm-1": 186, "symmetry": "A′ (⊥ b)", "relative_intensity": 3, "raman_active": true, "kinetic_energy": "Y 83%, O 16%"}, {"frequency_cm-1": 194, "symmetry": "A″ (∥ b)", "relative_intensity": 0, "raman_active": true, "kinetic_energy": "Y 97%"}, {"frequency_cm-1": 205, "symmetry": "A′ (⊥ b)", "relative_intensity": 1, "raman_active": true, "kinetic_energy": "Y 97%"}, {"frequency_cm-1": 226, "symmetry": "A′ (⊥ b)", "relative_intensity": 82, "raman_active": true, "kinetic_energy": "Y 44%, O 43%"}, {"frequency_cm-1": 227, "symmetry": "A″ (∥ b)", "relative_intensity": 47, "raman_active": true, "kinetic_energy": "Y 60%, O 35%"}, {"frequency_cm-1": 232, "symmetry": "A″ (∥ b)", "relative_intensity": 31, "raman_active": true, "kinetic_energy": "Y 58%, O 32%"}, {"frequency_cm-1": 236, "symmetry": "A″ (∥ b)", "relative_intensity": 0, "raman_active": true, "kinetic_energy": "O 53%, Al 38%"}, {"frequency_cm-1": 248, "symmetry": "A′ (⊥ b)", "relative_intensity": 82, "raman_active": true, "kinetic_energy": "Y 45%, O 39%, Al 16%"}, {"frequency_cm-1": 248, "symmetry": "A″ (∥ b)", "relative_intensity": 1, "raman_active": true, "kinetic_energy": "O 97%"}, {"frequency_cm-1": 257, "symmetry": "A″ (∥ b)", "relative_intensity": 0, "raman_active": true, "kinetic_energy": "Al 47%, O 44%"}, {"frequency_cm-1": 264, "symmetry": "A′ (⊥ b)", "relative_intensity": 0, "raman_active": true, "kinetic_energy": "O 81%, Y 19%"}, {"frequency_cm-1": 274, "symmetry": "A′ (⊥ b)", "relative_intensity": 1, "raman_active": true, "kinetic_energy": "O 96%"}, {"frequency_cm-1": 299, "symmetry": "A″ (∥ b)", "relative_intensity": 44, "raman_active": true, "kinetic_energy": "Al 64%, O 34%"}, {"frequency_cm-1": 319, "symmetry": "A′ (⊥ b)", "relative_intensity": 4, "raman_active": true, "kinetic_energy": "Al 60%, O 39%"}, {"frequency_cm-1": 339, "symmetry": "A′ (⊥ b)", "relative_intensity": 0, "raman_active": true, "kinetic_energy": "O 96%"}, {"frequency_cm-1": 355, "symmetry": "A″ (∥ b)", "relative_intensity": 0, "raman_active": true, "kinetic_energy": "O 76%, Al 22%"}, {"frequency_cm-1": 359, "symmetry": "A′ (⊥ b)", "relative_intensity": 2, "raman_active": true, "kinetic_energy": "O 80%, Al 16%"}, {"frequency_cm-1": 376, "symmetry": "A″ (∥ b)", "relative_intensity": 3, "raman_active": true, "kinetic_energy": "O 89%"}, {"frequency_cm-1": 382, "symmetry": "A′ (⊥ b)", "relative_intensity": 8, "raman_active": true, "kinetic_energy": "O 79%, Al 17%"}, {"frequency_cm-1": 392, "symmetry": "A′ (⊥ b)", "relative_intensity": 4, "raman_active": true, "kinetic_energy": "O 85%"}, {"frequency_cm-1": 396, "symmetry": "A″ (∥ b)", "relative_intensity": 1, "raman_active": true, "kinetic_energy": "O 85%"}, {"frequency_cm-1": 414, "symmetry": "A″ (∥ b)", "relative_intensity": 89, "raman_active": true, "kinetic_energy": "Al 53%, O 46%"}, {"frequency_cm-1": 414, "symmetry": "A′ (⊥ b)", "relative_intensity": 1, "raman_active": true, "kinetic_energy": "O 78%, Al 17%"}, {"frequency_cm-1": 427, "symmetry": "A′ (⊥ b)", "relative_intensity": 53, "raman_active": true, "kinetic_energy": "O 59%, Al 40%"}, {"frequency_cm-1": 431, "symmetry": "A′ (⊥ b)", "relative_intensity": 100, "raman_active": true, "kinetic_energy": "Al 51%, O 48%", "motion": "stretches Al–O"}, {"frequency_cm-1": 432, "symmetry": "A″ (∥ b)", "relative_intensity": 4, "raman_active": true, "kinetic_energy": "O 50%, Al 48%"}, {"frequency_cm-1": 441, "symmetry": "A″ (∥ b)", "relative_intensity": 29, "raman_active": true, "kinetic_energy": "O 54%, Al 45%", "motion": "stretches Al–O"}, {"frequency_cm-1": 455, "symmetry": "A′ (⊥ b)", "relative_intensity": 32, "raman_active": true, "kinetic_energy": "O 50%, Al 47%", "motion": "stretches Al–O"}, {"frequency_cm-1": 463, "symmetry": "A′ (⊥ b)", "relative_intensity": 37, "raman_active": true, "kinetic_energy": "O 82%, Al 18%", "motion": "stretches Al–O"}, {"frequency_cm-1": 464, "symmetry": "A″ (∥ b)", "relative_intensity": 0, "raman_active": true, "kinetic_energy": "O 98%", "motion": "stretches Al–O"}, {"frequency_cm-1": 473, "symmetry": "A′ (⊥ b)", "relative_intensity": 33, "raman_active": true, "kinetic_energy": "O 75%, Al 25%", "motion": "stretches Al–O"}, {"frequency_cm-1": 483, "symmetry": "A″ (∥ b)", "relative_intensity": 6, "raman_active": true, "kinetic_energy": "Al 72%, O 27%", "motion": "stretches Al–O"}, {"frequency_cm-1": 488, "symmetry": "A″ (∥ b)", "relative_intensity": 7, "raman_active": true, "kinetic_energy": "Al 84%, O 15%", "motion": "stretches Al–O"}, {"frequency_cm-1": 491, "symmetry": "A′ (⊥ b)", "relative_intensity": 43, "raman_active": true, "kinetic_energy": "Al 61%, O 37%", "motion": "stretches Al–O"}, {"frequency_cm-1": 496, "symmetry": "A″ (∥ b)", "relative_intensity": 5, "raman_active": true, "kinetic_energy": "O 63%, Al 37%", "motion": "stretches Al–O"}, {"frequency_cm-1": 512, "symmetry": "A′ (⊥ b)", "relative_intensity": 22, "raman_active": true, "kinetic_energy": "O 80%, Al 18%"}, {"frequency_cm-1": 528, "symmetry": "A″ (∥ b)", "relative_intensity": 0, "raman_active": true, "kinetic_energy": "O 100%"}, {"frequency_cm-1": 553, "symmetry": "A′ (⊥ b)", "relative_intensity": 9, "raman_active": true, "kinetic_energy": "O 56%, Al 40%"}, {"frequency_cm-1": 562, "symmetry": "A′ (⊥ b)", "relative_intensity": 1, "raman_active": true, "kinetic_energy": "O 61%, Al 35%"}, {"frequency_cm-1": 575, "symmetry": "A′ (⊥ b)", "relative_intensity": 0, "raman_active": true, "kinetic_energy": "O 98%"}, {"frequency_cm-1": 607, "symmetry": "A″ (∥ b)", "relative_intensity": 0, "raman_active": true, "kinetic_energy": "O 91%", "motion": "stretches Al–O"}, {"frequency_cm-1": 620, "symmetry": "A″ (∥ b)", "relative_intensity": 0, "raman_active": true, "kinetic_energy": "O 89%", "motion": "stretches Al–O"}, {"frequency_cm-1": 624, "symmetry": "A′ (⊥ b)", "relative_intensity": 20, "raman_active": true, "kinetic_energy": "O 92%", "motion": "stretches Al–O"}, {"frequency_cm-1": 647, "symmetry": "A′ (⊥ b)", "relative_intensity": 18, "raman_active": true, "kinetic_energy": "O 91%", "motion": "stretches Al–O"}, {"frequency_cm-1": 650, "symmetry": "A″ (∥ b)", "relative_intensity": 2, "raman_active": true, "kinetic_energy": "O 91%", "motion": "stretches Al–O"}, {"frequency_cm-1": 655, "symmetry": "A′ (⊥ b)", "relative_intensity": 1, "raman_active": true, "kinetic_energy": "O 61%, Al 38%"}, {"frequency_cm-1": 663, "symmetry": "A″ (∥ b)", "relative_intensity": 17, "raman_active": true, "kinetic_energy": "O 94%", "motion": "stretches Al–O"}, {"frequency_cm-1": 694, "symmetry": "A′ (⊥ b)", "relative_intensity": 1, "raman_active": true, "kinetic_energy": "O 99%", "motion": "stretches Al–O"}, {"frequency_cm-1": 731, "symmetry": "A″ (∥ b)", "relative_intensity": 1, "raman_active": true, "kinetic_energy": "O 99%", "motion": "stretches Al–O"}]}, "ground_state": {"method": "r²SCAN", "program": "dft", "energy_above_hull_meV_per_atom": 81, "magnetic_order": "none"}, "notes_on_the_results": {"notes": ["The second strongest line, at 414 cm⁻¹, is 89% as strong as the strongest, so a small error could make them change places.", "The Born charges, as means over directions and each element's atoms, are 3.83 for Y, 2.88 for Al and −2.44 for O. A line's dipole needn't follow from the mean Born charges, since their principal values run from 3.02 to 4.42 for Y, from 2.22 to 3.32 for Al and from −3.21 to −1.98 for O."]}, "run_times": {"this_property": ["r²SCAN DFPT Γ-point phonons, permittivity and Born charges with their ground state (19 atoms, 72 k-points, further k-points of its own for the field's response): 36 s on 16 vCPUs (AMD EPYC)."]}}